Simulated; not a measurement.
{"formula": "Sr2NiRhO6", "space_group": "I4/m", "property": "band gap", "method": {"name": "HSE06, without phonons or spin–orbit coupling", "program": "dft", "known_error": "In our tests on 44 magnetic insulators of 3d metals, HSE06 missed the measured gap, mostly an edge of absorption, by 0.7 eV on average, and was usually too wide."}, "notes": ["Whether the gap is direct is judged in the zone of the magnetic cell, which is 4 times as large as the crystal's primitive cell and folds its bands.", "An atomic sphere holds only a third to three quarters of a 4d or 5d ion's spin.", "The remaining notes are on the crystal's structure and ground state.", "r²SCAN+U can choose the wrong magnetic order, or give one to a crystal that really has none."], "caution": "Some of these results are doubtful; see the notes after them.", "values": {"band_gap_eV": 1.27, "gap_type": "indirect, but nearly direct", "least_direct_gap_eV": 1.28, "sizes_of_the_largest_moments_within_atomic_spheres_μB": {"Ni": 1.68, "Rh": 1.33, "O": 0.22}}, "structure": {"cell": {"a": 5.5, "c": 7.932}, "sites": [["Sr", "4d", 0, 0.5, 0.25], ["Ni", "2a", 0, 0, 0], ["Rh", "2b", 0, 0, 0.5], ["O", "4e", 0, 0, 0.257], ["O", "8h", 0.2156, 0.2962, 0]], "relaxed_in": "r²SCAN+U (U = 2.4 eV on Ni)", "starting_structure": "a calculated one from the Alexandria database"}, "ground_state": {"method": "r²SCAN+U", "program": "dft", "energy_above_hull_meV_per_atom": 0, "band_gap_eV": 0.6, "magnetic_order": "antiferromagnetic"}, "notes_on_the_results": {"notes": ["HSE06 can hold up moments and open a false gap in a compound of a 4d or 5d metal that is really a metal, as many ruthenates and molybdates are.", "The remaining notes are on the crystal's structure and ground state.", "In its magnetic order, a distortion shifts atoms by up to 0.04 Å, which is averaged out in the structure that is given.", "The ground state leaves out spin–orbit coupling, which is strong on Rh, and can change or remove the moments, and with them the order and any gap."]}, "run_times": {"this_property": ["HSE06 single point with band energies (40 atoms, 16 k-points, bands at 9 k-points, spin-polarised): 2.1 min on 32 vCPUs (Intel Xeon)."]}}